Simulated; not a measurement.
{"formula": "ScNiGe2", "space_group": "Immm", "property": "relaxed structure and formation energy", "method": {"name": "r²SCAN", "program": "dft", "known_error": "On alloys and other crystals with few anions or none in our tests, it missed measured formation enthalpies by 0.05 eV per atom and volumes by 1.5% on average. Its competing phases and elements may have used any of our builds. Put on one zero, their energies agreed within 0.13 meV per atom in nine of ten, but about one magnetic run in fifty ended in another state."}, "notes": ["A learned potential took the relaxation's first steps, and DFT finished it. No distortion of lower symmetry was looked for, except any that an order of spins or orbitals brings, so the crystal may be unstable against one.", "The hull is built from a list of measured and predicted phases of these elements, in the same method. Most of those were relaxed by a learned potential and then loosely by DFT, which in a few left the potential's cell as it was.", "In our tests the cohesive energies of 22 transition metals missed by 0.4 eV per atom on average, and a compound carries its elements' errors in proportion.", "The states at the Fermi level are averaged over about 0.1 eV.", "A label such as Sc1 counts that element's sites, in the structure's order.", "The formation energy is relative to hcp Sc (ferromagnetic in r²SCAN, unlike the real metal; the moments lower that metal by about 40 meV per Sc atom), ferromagnetic fcc Ni and diamond Ge."], "values": {"formation_energy_eV_per_atom": -0.621, "energy_above_hull_meV_per_atom": 17, "cohesive_energy_eV_per_atom": 4.73, "band_gap_eV": 0.0, "states_at_fermi_level_per_eV_per_atom": 0.39, "unenhanced_sommerfeld_coefficient_mJ_per_K2_per_mol_of_atoms": 0.92, "density_g_per_cm3": 6.42, "volume_Å3_per_atom": 16.1, "magnetic_order": "none", "dimensions_of_bonding": 3, "is_polar": false, "nearest_neighbours_Å": {"Ni–Ge": 2.3, "Sc–Ge": 2.79}, "neighbours": {"Sc1": "10 Ge (4 at 3.03, 4 at 3.21 and 2 at 3.23 Å), 4 Ni at 3.04 Å and 2 Sc at 3.69 Å", "Sc2": "8 Ge (2 at 2.79, 2 at 2.82 and 4 at 2.84 Å), 6 Ni (4 at 3.00 and 2 at 3.14 Å) and 2 Sc at 3.69 Å [1 more Ge at 3.42 Å]", "Ni": "5 Ge (2 at 2.30, 2 at 2.33 and 1 at 2.50 Å) and 5 Sc (2 at 3.00, 2 at 3.04 and 1 at 3.14 Å)", "Ge1": "2 Ni at 2.33 Å, 1 Ge at 2.44 Å and 4 Sc at 3.21 Å [4 more Ge at 3.05 Å]", "Ge2": "2 Ni at 2.33 Å, 1 Ge at 2.40 Å and 6 Sc (2 at 2.79 and 4 at 3.03 Å)", "Ge3": "3 Ni (2 at 2.30 and 1 at 2.50 Å), 1 Ge at 2.63 Å and 4 Sc (1 at 2.82, 2 at 2.84 and 1 at 3.23 Å) [4 more Ge at 2.95 to 3.05 Å]"}, "shortest_distances_of_other_pairs_Å": {"Ni–Ni": 3.79}, "lowest_mixture_of_other_formulas": [{"formula": "Sc3Ni4Ge4", "space_group": "Immm", "share_of_atoms": 0.458, "formation_energy_eV_per_atom": -0.764, "structure_is_from": "the Materials Project"}, {"formula": "Sc3Ni2Ge4", "space_group": "C2/m", "share_of_atoms": 0.375, "formation_energy_eV_per_atom": -0.767, "structure_is_from": "Alexandria"}, {"formula": "Ge", "share_of_atoms": 0.167}], "energy_above_that_mixture_meV_per_atom": 17}, "structure": {"cell": {"a": 4, "b": 8.276, "c": 15.557}, "sites": [["Sc", "4g", 0, 0.2342, 0], ["Sc", "4i", 0, 0, 0.2019], ["Ni", "8l", 0, 0.2508, 0.3534], ["Ge", "4i", 0, 0, 0.4215], ["Ge", "4j", 0.5, 0, 0.0772], ["Ge", "8l", 0, 0.3413, 0.2]], "relaxed_in": "r²SCAN", "before_relaxation": {"source": "a calculated one, made by putting other elements into a structure from the Materials Project or the Crystallography Open Database and relaxing it with the learned potential PET-OMat", "space_group": "Immm", "cell": {"a": 4.044, "b": 8.405, "c": 15.493}, "sites": [["Sc", "4g", 0, 0.2279, 0], ["Sc", "4i", 0, 0, 0.2033], ["Ni", "8l", 0, 0.2513, 0.3543], ["Ge", "4i", 0, 0, 0.4209], ["Ge", "4j", 0.5, 0, 0.0782], ["Ge", "8l", 0, 0.3412, 0.1988]]}}, "notes_on_the_results": {"notes": ["Learned potentials relaxed some other structures of this formula and put them higher, and DFT didn't calculate them. The nearest is in space group Cmcm, and is estimated to lie about 60 meV per atom higher.", "The relaxed crystal is itself among the listed phases, one built by analogy with a form of LuNiGe₂.", "No lower state came from starting with parallel or opposed spins."]}, "run_times": {"relaxation_and_ground_state": ["The learned potential PET-OMat, first guess at the structure, which DFT may not use (16 atoms): 13 s on 4 vCPUs (AMD EPYC).", "r²SCAN single point, 3 runs (16 atoms): from 24 s (135 k-points, light settings) to 32 s (192 k-points, light settings) on 4 vCPUs (Intel Xeon), summing to 82 s.", "r²SCAN single point, 9 runs: from 8 s (16 atoms, 135 k-points, spin-polarised, light settings) to 57 s (32 atoms, 96 k-points, spin-polarised, light settings) on 16 vCPUs, summing to 2.7 min.", "r²SCAN relaxation (16 atoms, 135 k-points, 6 steps): 12 s on 16 vCPUs (AMD EPYC).", "r²SCAN single point with band energies (16 atoms, 192 k-points, bands at 179 k-points): 18 s on 16 vCPUs (AMD EPYC).", "Together these used 57 vCPU-minutes."]}}